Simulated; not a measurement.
{"series": "Ions by the loss of F from HfF2X, in the gas", "what_changes": "the ligand X", "about": "These values are gathered from the members' own records, and the series may have further members that aren't given here. A pair of members is compared in the methods that have both. The methods disagree on it if two put it in opposite orders, each by more than any stated margin, and it's otherwise too close to tell if one is within that margin. Signs are counted likewise. A percentage is null where the mean size is within the margin. Agreement between methods doesn't show that they're right.", "quantities": [{"quantity": "the threshold at 0 K of dissociative attachment, with the electron on what is lost, in eV", "methods_and_checks": ["A threshold is the least energy that an electron has to bring for the parts at rest, with no barrier or resonance calculated, and a negative one means that the step gives out energy. Single points in PySCF, in a triple-zeta basis with diffuse functions (quadruple zeta for CCSD(T)), on ωB97X-D3(BJ) structures, with a shared spin–orbit shift and, unless the value is vertical, zero-point energy. A member may never have been made. Each ion has the lowest form that any start reached. Other isomers weren't searched for, and may lie lower. Thresholds of attachment aren't checked against measurements."], "members": [{"member": "e⁻ + HfCpF2 → HfCpF + F⁻ (X = Cp)", "note": "In ωB97M-V, HfCpF is a mixture of spins (⟨S²⟩ is 0.41, against 0.00 for a pure singlet), and no energy is corrected for that.", "ωB97M-V": 3.35, "PBE0-D3(BJ)": 3.46, "r²SCAN-D4": 3.62, "B2GP-PLYP-D3(BJ)": 3.44, "CCSD(T)": 3.43}, {"member": "e⁻ + HfHF2 → HfHF + F⁻ (X = H)", "note": "In ωB97M-V, HfHF is a mixture of spins (⟨S²⟩ is 0.15, against 0.00 for a pure singlet), and no energy is corrected for that.", "ωB97M-V": 3.62, "PBE0-D3(BJ)": 3.75, "r²SCAN-D4": 3.89, "B2GP-PLYP-D3(BJ)": 3.75, "CCSD(T)": 3.62}, {"member": "e⁻ + HfMeF2 → HfMeF + F⁻ (X = Me)", "ωB97M-V": 3.41, "PBE0-D3(BJ)": 3.64, "r²SCAN-D4": 3.73, "B2GP-PLYP-D3(BJ)": 3.47, "CCSD(T)": 3.34}, {"member": "e⁻ + HfF3 → HfF2 + F⁻ (X = F)", "ωB97M-V": 3.24, "PBE0-D3(BJ)": 3.53, "r²SCAN-D4": 3.67, "B2GP-PLYP-D3(BJ)": 3.34, "CCSD(T)": 3.2}, {"member": "e⁻ + HfF2Cl → HfFCl + F⁻ (X = Cl)", "note": "In the reference determinant of CCSD(T), HfFCl is a mixture of spins (⟨S²⟩ is 0.48, against 0.00 for a pure singlet), which makes CCSD(T) less sure.", "ωB97M-V": 3.34, "PBE0-D3(BJ)": 3.55, "r²SCAN-D4": 3.74, "B2GP-PLYP-D3(BJ)": 3.44, "CCSD(T)": 3.39}, {"member": "e⁻ + HfF2(NH2) → HfF(NH2) + F⁻ (X = NH2, amido)", "ωB97M-V": 3.31, "PBE0-D3(BJ)": 3.56, "r²SCAN-D4": 3.74, "B2GP-PLYP-D3(BJ)": 3.38, "CCSD(T)": 3.26}, {"member": "e⁻ + HfF2(NMe2) → HfF(NMe2) + F⁻ (X = NMe2, dimethylamido)", "ωB97M-V": 3.35, "PBE0-D3(BJ)": 3.57, "r²SCAN-D4": 3.93, "B2GP-PLYP-D3(BJ)": 3.39, "CCSD(T)": 3.28}, {"member": "e⁻ + HfF2(OH) → HfF(OH) + F⁻ (X = OH, hydroxo)", "ωB97M-V": 3.21, "PBE0-D3(BJ)": 3.45, "r²SCAN-D4": 3.66, "B2GP-PLYP-D3(BJ)": 3.3, "CCSD(T)": 3.19}], "agreement": {"margin": 0.05, "all methods": {"on_each_member's_sign": {"agree": 8, "disagree": 0}, "on_each_pair's_order": {"agree": 11, "disagree": 6, "too_close_to_tell": 11}}, "PBE0-D3(BJ) against ωB97M-V": {"on_each_member's_sign": {"agree": 8, "disagree": 0}, "on_each_pair's_order": {"agree": 16, "disagree": 1, "too_close_to_tell": 11}, "mean_difference": 0.21, "mean_absolute_difference_as_percent_of_the_mean_size": 6.3, "mean_absolute_difference_in_changes_between_members_as_percent_of_their_mean_size": 50.9}, "r²SCAN-D4 against ωB97M-V": {"on_each_member's_sign": {"agree": 8, "disagree": 0}, "on_each_pair's_order": {"agree": 15, "disagree": 1, "too_close_to_tell": 12}, "mean_difference": 0.394, "mean_absolute_difference_as_percent_of_the_mean_size": 11.7, "mean_absolute_difference_in_changes_between_members_as_percent_of_their_mean_size": 89.1}, "B2GP-PLYP-D3(BJ) against ωB97M-V": {"on_each_member's_sign": {"agree": 8, "disagree": 0}, "on_each_pair's_order": {"agree": 17, "disagree": 0, "too_close_to_tell": 11}, "mean_difference": 0.085, "mean_absolute_difference_as_percent_of_the_mean_size": 2.5, "mean_absolute_difference_in_changes_between_members_as_percent_of_their_mean_size": 23.9}, "CCSD(T) against ωB97M-V": {"on_each_member's_sign": {"agree": 8, "disagree": 0}, "on_each_pair's_order": {"agree": 19, "disagree": 1, "too_close_to_tell": 8}, "mean_difference": -0.015, "mean_absolute_difference_as_percent_of_the_mean_size": 1.4, "mean_absolute_difference_in_changes_between_members_as_percent_of_their_mean_size": 47.3}}}, {"quantity": "the threshold at 0 K of dissociative ionisation, in eV", "methods_and_checks": ["A threshold is the least energy that an electron has to bring for the parts at rest, with no barrier or resonance calculated, and a negative one means that the step gives out energy. Single points in PySCF, in a triple-zeta basis with diffuse functions (quadruple zeta for CCSD(T)), on ωB97X-D3(BJ) structures, with a shared spin–orbit shift and, unless the value is vertical, zero-point energy. A member may never have been made. Each ion has the lowest form that any start reached. Other isomers weren't searched for, and may lie lower. The check that follows covers only the members that are marked as within it. On 16 measured thresholds of dissociative ionisation (of halomethanes, three hydrides and three carbonyls), ωB97M-V is off by a mean of 0.25 eV (2.1%), which passes the limit of 3% that was set beforehand, as do its trends."], "members": [{"member": "e⁻ + HfCpF2 → HfCpF⁺ + F + 2 e⁻ (X = Cp)", "ωB97M-V": 13.22, "PBE0-D3(BJ)": 13.08, "r²SCAN-D4": 13.31, "B2GP-PLYP-D3(BJ)": 13.23, "CCSD(T)": 13.3}, {"member": "e⁻ + HfHF2 → HfHF⁺ + F + 2 e⁻ (X = H)", "ωB97M-V": 14.17, "PBE0-D3(BJ)": 14.09, "r²SCAN-D4": 14.28, "B2GP-PLYP-D3(BJ)": 14.19, "CCSD(T)": 14.22}, {"member": "e⁻ + HfMeF2 → HfMeF⁺ + F + 2 e⁻ (X = Me)", "ωB97M-V": 13.74, "PBE0-D3(BJ)": 13.6, "r²SCAN-D4": 13.78, "B2GP-PLYP-D3(BJ)": 13.73, "CCSD(T)": 13.81}, {"member": "e⁻ + HfF3 → HfF2⁺ + F + 2 e⁻ (X = F)", "ωB97M-V": 14.35, "PBE0-D3(BJ)": 14.27, "r²SCAN-D4": 14.44, "B2GP-PLYP-D3(BJ)": 14.38, "CCSD(T)": 14.41}, {"member": "e⁻ + HfF2Cl → HfFCl⁺ + F + 2 e⁻ (X = Cl)", "ωB97M-V": 14.33, "PBE0-D3(BJ)": 14.22, "r²SCAN-D4": 14.4, "B2GP-PLYP-D3(BJ)": 14.33, "CCSD(T)": 14.39}, {"member": "e⁻ + HfF2(NH2) → HfF(NH2)⁺ + F + 2 e⁻ (X = NH2, amido)", "ωB97M-V": 13.64, "PBE0-D3(BJ)": 13.51, "r²SCAN-D4": 13.7, "B2GP-PLYP-D3(BJ)": 13.63, "CCSD(T)": 13.7}, {"member": "e⁻ + HfF2(NMe2) → HfF(NMe2)⁺ + F + 2 e⁻ (X = NMe2, dimethylamido)", "ωB97M-V": 13.28, "PBE0-D3(BJ)": 13.11, "r²SCAN-D4": 13.31, "B2GP-PLYP-D3(BJ)": 13.19, "CCSD(T)": 13.3}], "agreement": {"margin": 0.05, "all methods": {"on_each_member's_sign": {"agree": 7, "disagree": 0}, "on_each_pair's_order": {"agree": 19, "disagree": 0, "too_close_to_tell": 2}}, "PBE0-D3(BJ) against ωB97M-V": {"on_each_member's_sign": {"agree": 7, "disagree": 0}, "on_each_pair's_order": {"agree": 19, "disagree": 0, "too_close_to_tell": 2}, "mean_difference": -0.121, "mean_absolute_difference_as_percent_of_the_mean_size": 0.9, "mean_absolute_difference_in_changes_between_members_as_percent_of_their_mean_size": 7.0}, "r²SCAN-D4 against ωB97M-V": {"on_each_member's_sign": {"agree": 7, "disagree": 0}, "on_each_pair's_order": {"agree": 19, "disagree": 0, "too_close_to_tell": 2}, "mean_difference": 0.07, "mean_absolute_difference_as_percent_of_the_mean_size": 0.5, "mean_absolute_difference_in_changes_between_members_as_percent_of_their_mean_size": 6.1}, "B2GP-PLYP-D3(BJ) against ωB97M-V": {"on_each_member's_sign": {"agree": 7, "disagree": 0}, "on_each_pair's_order": {"agree": 19, "disagree": 0, "too_close_to_tell": 2}, "mean_difference": -0.00714, "mean_absolute_difference_as_percent_of_the_mean_size": 0.2, "mean_absolute_difference_in_changes_between_members_as_percent_of_their_mean_size": 7.3}, "CCSD(T) against ωB97M-V": {"on_each_member's_sign": {"agree": 7, "disagree": 0}, "on_each_pair's_order": {"agree": 19, "disagree": 0, "too_close_to_tell": 2}, "mean_difference": 0.0571, "mean_absolute_difference_as_percent_of_the_mean_size": 0.4, "mean_absolute_difference_in_changes_between_members_as_percent_of_their_mean_size": 3.7}}}, {"quantity": "the threshold at 0 K of dissociative attachment, with the electron on what remains, in eV", "methods_and_checks": ["A threshold is the least energy that an electron has to bring for the parts at rest, with no barrier or resonance calculated, and a negative one means that the step gives out energy. Single points in PySCF, in a triple-zeta basis with diffuse functions (quadruple zeta for CCSD(T)), on ωB97X-D3(BJ) structures, with a shared spin–orbit shift and, unless the value is vertical, zero-point energy. A member may never have been made. Each ion has the lowest form that any start reached. Other isomers weren't searched for, and may lie lower. Thresholds of attachment aren't checked against measurements."], "members": [{"member": "e⁻ + HfCpF2 → HfCpF⁻ + F (X = Cp)", "ωB97M-V": 6.16, "PBE0-D3(BJ)": 6.12, "r²SCAN-D4": 6.38, "B2GP-PLYP-D3(BJ)": 6.17, "CCSD(T)": 6.06}, {"member": "e⁻ + HfHF2 → HfHF⁻ + F (X = H)", "ωB97M-V": 6.3, "PBE0-D3(BJ)": 6.26, "r²SCAN-D4": 6.47, "B2GP-PLYP-D3(BJ)": 6.42, "CCSD(T)": 6.23}, {"member": "e⁻ + HfMeF2 → HfMeF⁻ + F (X = Me)", "ωB97M-V": 6.23, "PBE0-D3(BJ)": 6.2, "r²SCAN-D4": 6.43, "B2GP-PLYP-D3(BJ)": 6.28, "CCSD(T)": 6.16}, {"member": "e⁻ + HfF3 → HfF2⁻ + F (X = F)", "ωB97M-V": 5.78, "PBE0-D3(BJ)": 5.84, "r²SCAN-D4": 6.1, "B2GP-PLYP-D3(BJ)": 5.86, "CCSD(T)": 5.78}, {"member": "e⁻ + HfF2Cl → HfFCl⁻ + F (X = Cl)", "ωB97M-V": 5.57, "PBE0-D3(BJ)": 5.64, "r²SCAN-D4": 5.93, "B2GP-PLYP-D3(BJ)": 5.64, "CCSD(T)": 5.57}, {"member": "e⁻ + HfF2(NH2) → HfF(NH2)⁻ + F (X = NH2, amido)", "ωB97M-V": 6.3, "PBE0-D3(BJ)": 6.29, "r²SCAN-D4": 6.55, "B2GP-PLYP-D3(BJ)": 6.35, "CCSD(T)": 6.24}, {"member": "e⁻ + HfF2(NMe2) → HfF(NMe2)⁻ + F (X = NMe2, dimethylamido)", "ωB97M-V": 6.37, "PBE0-D3(BJ)": 6.33, "r²SCAN-D4": 6.59, "B2GP-PLYP-D3(BJ)": 6.42, "CCSD(T)": 6.32}], "agreement": {"margin": 0.05, "all methods": {"on_each_member's_sign": {"agree": 7, "disagree": 0}, "on_each_pair's_order": {"agree": 16, "disagree": 1, "too_close_to_tell": 4}}, "PBE0-D3(BJ) against ωB97M-V": {"on_each_member's_sign": {"agree": 7, "disagree": 0}, "on_each_pair's_order": {"agree": 19, "disagree": 0, "too_close_to_tell": 2}, "mean_difference": -0.00429, "mean_absolute_difference_as_percent_of_the_mean_size": 0.7, "mean_absolute_difference_in_changes_between_members_as_percent_of_their_mean_size": 15.6}, "r²SCAN-D4 against ωB97M-V": {"on_each_member's_sign": {"agree": 7, "disagree": 0}, "on_each_pair's_order": {"agree": 17, "disagree": 0, "too_close_to_tell": 4}, "mean_difference": 0.249, "mean_absolute_difference_as_percent_of_the_mean_size": 4.1, "mean_absolute_difference_in_changes_between_members_as_percent_of_their_mean_size": 23.5}, "B2GP-PLYP-D3(BJ) against ωB97M-V": {"on_each_member's_sign": {"agree": 7, "disagree": 0}, "on_each_pair's_order": {"agree": 19, "disagree": 0, "too_close_to_tell": 2}, "mean_difference": 0.0614, "mean_absolute_difference_as_percent_of_the_mean_size": 1.0, "mean_absolute_difference_in_changes_between_members_as_percent_of_their_mean_size": 11.5}, "CCSD(T) against ωB97M-V": {"on_each_member's_sign": {"agree": 7, "disagree": 0}, "on_each_pair's_order": {"agree": 20, "disagree": 0, "too_close_to_tell": 1}, "mean_difference": -0.05, "mean_absolute_difference_as_percent_of_the_mean_size": 0.8, "mean_absolute_difference_in_changes_between_members_as_percent_of_their_mean_size": 12.8}}}]}